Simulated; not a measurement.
{"formula": "ZrRh2Ag", "space_group": "P4/mmm", "property": "electric field gradients and quadrupole couplings", "method": {"name": "r²SCAN", "program": "dft", "known_error": "In our tests on 74 crystals, 83 quadrupole couplings of various elements lay typically 10% from the measured ones, and within 25% four times in five, though small ones can be far off."}, "notes": ["The gradients are for atoms at rest. Vzz is the tensor's principal value of largest size. A coupling is the size of eQVzz/h, for the isotope's tabulated quadrupole moment Q (Stone, IAEA, INDC(NDS)-0833, 2021)."], "caution": "Some of these results are doubtful; see the notes after them.", "structure": {"cell": {"a": 4.133, "c": 3.737}, "sites": [["Zr", "1a", 0, 0, 0], ["Rh", "2e", 0, 0.5, 0.5], ["Ag", "1c", 0.5, 0.5, 0]], "relaxed_in": "r²SCAN", "starting_structure": "a calculated one from the Alexandria database"}, "values": {"sites": {"Zr": {"Vzz_1e21_V_per_m2": -1.36, "asymmetry": 0.0, "Vzz_axis": "along c", "isotope": "91Zr", "quadrupole_coupling_size_MHz": 5.79, "highest_NQR_line_MHz": 1.74}, "Rh": {"Vzz_1e21_V_per_m2": -6.91, "asymmetry": 0.38}, "Ag": {"Vzz_1e21_V_per_m2": -5.11, "asymmetry": 0.0}}}, "ground_state": {"method": "r²SCAN", "program": "dft", "energy_above_hull_meV_per_atom": 84, "magnetic_order": "none"}, "notes_on_the_results": {"notes": ["At Rh and Ag, a coarser mesh of k-points may change the gradient by up to a quarter, or by 0.04 × 10²¹ V/m² where it is small."]}, "run_times": {"this_property": ["r²SCAN single point with electric field gradients (4 atoms, 15,162 k-points): 13 s on 16 vCPUs (AMD EPYC).", "r²SCAN single point with electric field gradients (4 atoms, 5,880 k-points): 14 s on 4 vCPUs (AMD EPYC).", "Together these used 4.4 vCPU-minutes."]}}